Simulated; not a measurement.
{"fragment": "CH3CHC", "formula": "C3H4", "face": "C49-TiSi₂(021)", "about": "Part of a network of reactions for the thermal atomic layer deposition of TiSi2 on itself. The slab was cut from the crystal at rev-vdW-DF2's lattice (a = 3.537, b = 13.585, c = 3.572 Å), and is 8.6 Å thick, with its lowest 56% of atoms held and Si outermost. In rev-vdW-DF2 it had the lowest surface energy, by only 0.1%, of 34 endings of 9 low-index faces that aren't polar, each in its smallest cell, at chemical potentials midway between those of the film's equilibria with its two neighbouring solids. In rev-vdW-DF2's tests of this slab with Cl, CO and an adatom, a finer k-mesh than the energies' moved an energy of adsorption by up to 0.010 eV (0.7%), a wider cell (where the site was the same) by 0.01 eV (0.8%), and more held layers by 0.04 eV (3.3%), where the percentages are of those energies' mean size. By rev-vdW-DF2's static energies this ending would take up more Si even at the film's Si-poor limit, so a lone fragment here binds to a face that would probably be partly covered. The solid TiSi2 of a cycle's reactions is the usual form, against which this one's static energy is -0.015 eV an atom in rev-vdW-DF2. The film is taken to be this form of the crystal, though it may grow in another, or be amorphous.", "method": "Plane-wave PAW DFT. rev-vdW-DF2 made the structures and vibrations, from starts that learned potentials proposed, and r²SCAN+rVV10, optB88-vdW and RPBE are single points on those structures. optB88-vdW is close kin to rev-vdW-DF2, so their agreement shows little, and RPBE has no dispersion, so it binds large fragments too weakly. A star marks what is adsorbed. Each fragment is alone in its cell on a clean face, where a film that grows is crowded and rough. Energies are electronic, with no zero-point energy unless they say so. The slab is Ti30Si60, with its lowest 50 atoms held, in a cell of 1.36 nm² by 25 Å, with a dipole correction. Its k-mesh is 2×2 shifted for structures and 3×3 for energies, which are extrapolated from a Gaussian smearing of 0.2 eV. Each energy had a search for lower electronic states. rev-vdW-DF2's also tested for a magnet, and the other methods have spin only where it found one. Free molecules and solids were relaxed in rev-vdW-DF2 too, in cells and meshes of their own, and each method has one cutoff for them and the slab. Atoms count as bonded within 1.22 times the sum of their covalent radii plus 0.1 Å, and hollows of different stacking aren't told apart. Wavenumbers are with the slab held still, so by the reduced mass the stretch of a bond to one of its atoms is too low, by up to about half where that atom is much the lighter.", "search": "The learned potential PET-MAD relaxed 112 starts, which were made by docking it at random sites. It then tried 64 changes to the lowest. Another learned potential relaxed 144 more starts. DFT relaxed 5 of the proposed structures.", "known_errors": ["Against 9 binding energies of H, O and small molecules on Ru, Rh and Ir, derived from measurements, the mean absolute error was 0.33 eV (29% of the mean size) in rev-vdW-DF2, 0.49 (43%) in r²SCAN+rVV10, 0.33 (29%) in optB88-vdW and 0.29 (25%) in RPBE. In rev-vdW-DF2, all of them were too strong. RPBE's error is mostly that of NH₃ and two alkanes, which it binds too weakly or not at all. In rev-vdW-DF2, 7 differences between them of over 0.2 eV (0.61 on average) were 25% off, and 100% had the right sign. So rev-vdW-DF2 missed our pass mark (0.2 eV and 25%, with differences under 50% off and 85% right in sign). Trends between faces are barely tested. No measured case had a halogen, a precursor or a large ligand, or was on Mo or a compound.", "A random 75 early fragments were searched again, about three times as hard and from another seed. In rev-vdW-DF2 that found a state over 0.1 eV lower (3% of a mean formation energy) in 6 of them, by at most 0.8 eV. The larger ones among them had had about 50 to 65 starts on PET-MAD, where later ones have 112."], "formation_energy_eV": {"reaction": "3 CH4(g) → CH3CHC* + 4 H2(g)", "rev-vdW-DF2": 2.63, "r²SCAN+rVV10": 2.92, "optB88-vdW": 2.62, "RPBE": 3.56, "range": "0.94 eV, 32% of their mean size (0.30 eV without RPBE)", "signs": "agree"}, "in_rev-vdW-DF2": {"bonded": "C to 2 Si and 2 Ti; C to 1 Si", "bonds_to_the_slab_Å": {"C1–Si(s)": [1.84, 1.96], "C1–Ti(s)": [2.27, 2.31], "C2–Si(s)": [1.94]}, "own_bonds_Å": {"C1–C2": 1.51, "C2–H3": 1.1, "C2–C4": 1.51, "C4–H5": 1.1, "C4–H6": 1.1, "C4–H7": 1.1}, "bader_charge_e": -2.1, "bader_charges_e": {"C1": -1.69, "C2": -0.46, "H3": 0.02, "C4": 0.03, "H5": 0.01, "H6": -0.01, "H7": 0.01}, "work_function_eV": {"clean": 4.95, "with_it": 4.69}, "d_band_centre_of_the_bonded_atoms_when_clean_eV": 1.01, "largest_move_of_a_slab_atom_Å": 0.24, "poses_and_their_eV_above_it_on_the_structures_mesh": [["C to 2 Si and 2 Ti; C to 1 Si", 0.0], ["C to 1 Si and 2 Ti; C to 1 Ti", 0.1], ["C to 1 Si and 2 Ti", 0.1], ["C to 2 Si and 2 Ti; C to 1 Si", 0.14], ["C to 2 Si and 1 Ti", 0.27]], "structure_Å": "C1 0.00 0.00 0.25; C2 -0.45 -0.46 1.62; H3 -1.19 0.20 2.10; C4 0.57 -1.02 2.58; H5 0.08 -1.49 3.45; H6 1.21 -1.78 2.10; H7 1.23 -0.22 2.95; Ti(s) -1.44 0.92 -1.24; Ti(s) 1.15 -1.34 -1.23; Si(s) 1.19 1.32 -0.22; Si(s) -1.26 -1.50 0.20"}, "run_times": ["a search for a fragment's poses with the learned potential PET-MAD (97 atoms): 504 s on 16 vCPUs (AMD EPYC).", "relaxations with a learned potential, and not DFT (97 atoms): 28 s on one shared H100.", "rev-vdW-DF2 relaxation of a slab, 6 runs (90 to 97 atoms): 52 to 256 s each on 16 vCPUs (AMD EPYC, Intel Xeon).", "rev-vdW-DF2 single point on a slab, with a search for lower electronic states, 4 runs (90 to 97 atoms): 31 to 610 s each on 16 vCPUs (AMD EPYC, Intel Xeon).", "r²SCAN+rVV10 single point on a slab, with a search for lower electronic states, 2 runs (90 to 97 atoms): 119 to 121 s each on 16 vCPUs (AMD EPYC).", "optB88-vdW single point on a slab, with a search for lower electronic states, 2 runs (90 to 97 atoms): 33 to 215 s each on 16 vCPUs (AMD EPYC, Intel Xeon).", "RPBE single point on a slab, with a search for lower electronic states, 2 runs (90 to 97 atoms): 44 to 99 s each on 16 vCPUs (AMD EPYC, Intel Xeon).", "rev-vdW-DF2 force constants of an adsorbate by finite differences in the DFT code, 2 runs (97 atoms): 382 to 664 s each on 16 vCPUs (Intel Xeon)."]}